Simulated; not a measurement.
{"formula": "Ba2YTi3O8", "space_group": "P4/mmm", "property": "band gap", "method": {"name": "HSE06, without phonons or spin–orbit coupling", "program": "dft", "known_error": "In our tests HSE06 left no gap in two magnets that are measured to have one of about 1 eV or more."}, "notes": ["The calculation keeps the crystal's symmetry, so it could miss a gap that needs orbitals or charges to order, or atoms to pair.", "The remaining notes are on the crystal's structure and ground state.", "r²SCAN+U can choose the wrong magnetic order, or give one to a crystal that really has none.", "A U can give moments to a compound with one d electron that really has none, as it does the metal SrVO₃, and VO₂, whose ions really pair."], "caution": "Some of these results are doubtful; see the notes after them.", "values": {"band_gap_eV": 0.0, "sizes_of_the_largest_moments_within_atomic_spheres_μB": {"Ti": 0.42}}, "structure": {"cell": {"a": 3.964, "c": 11.554}, "sites": [["Ba", "2g", 0, 0, 0.3306], ["Y", "1a", 0, 0, 0], ["Ti", "1d", 0.5, 0.5, 0.5], ["Ti", "2h", 0.5, 0.5, 0.1478], ["O", "2e", 0, 0.5, 0.5], ["O", "2h", 0.5, 0.5, 0.3161], ["O", "4i", 0, 0.5, 0.127]], "relaxed_in": "r²SCAN+U (U = 1.4 eV on Ti)", "starting_structure": "a calculated one from the Materials Project"}, "ground_state": {"method": "r²SCAN+U", "program": "dft", "energy_above_hull_meV_per_atom": 39, "band_gap_eV": 0.0, "magnetic_order": "antiferromagnetic", "kind_of_order_is_decided_in_this_method": false}, "notes_on_the_results": {"notes": ["Those differ slightly, which adds to the error of any difference between the runs, and can by itself fail a check.", "The remaining notes are on the crystal's structure and ground state.", "The lowest calculated mixture of competing phases rests on the fitted energy of Ti, with which that metal's compounds are usually off by 0.1 eV for each of its atoms, and seldom by over 0.3. Alloys and other metal-rich compounds of Ti are left out in r²SCAN+U, and one of them might lower the mixture.", "The magnetic order is undecided, since the lowest states are too close to rank with confidence.", "The crystal comes out as a metal with its U, which suits insulators: a U favours moments, and an order of charges or orbitals that would open a gap can be missed."]}, "run_times": {"this_property": ["HSE06 single point with band energies (28 atoms, 50 k-points, bands at 7 k-points, spin-polarised): 2.7 min on 16 vCPUs (AMD EPYC).", "PBEsol+U single point, 2 runs (28 atoms, 16 k-points, spin-polarised): 32 s to 2.1 min each on 4 vCPUs (AMD EPYC).", "PBEsol+U search for the lowest filling of the orbitals (28 atoms, 16 k-points, spin-polarised, light settings): 6.0 min on 4 vCPUs (AMD EPYC).", "PBEsol+U single point, 2 runs (28 atoms, 16 k-points, spin-polarised): 34 to 36 s each on 4 vCPUs (AMD EPYC).", "HSE06 single point with band energies (28 atoms, 50 k-points, bands at 7 k-points, spin-polarised): 20 min on 32 vCPUs (AMD EPYC).", "Together these used 12 vCPU-hours."]}}